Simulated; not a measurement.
{"fragment": "CH2CHC", "formula": "C3H3", "face": "ZrSi₂(021)", "about": "Part of a network of reactions for the thermal atomic layer deposition of ZrSi2 on itself. The slab was cut from the crystal at rev-vdW-DF2's lattice (a = 3.698, b = 14.789, c = 3.674 Å), and is 8.9 Å thick, with its lowest 56% of atoms held and Si outermost. In rev-vdW-DF2 it had the lowest surface energy, by only 2.8%, of 36 endings of 9 low-index faces that aren't polar, each in its smallest cell, at chemical potentials midway between those of the film's equilibria with its two neighbouring solids. In rev-vdW-DF2's tests of this slab with Cl, CO and an adatom, a finer k-mesh than the energies' moved an energy of adsorption by up to 0.02 eV (1.3%), a wider cell (where the site was the same) by 0.03 eV (2.3%), and more held layers by 0.10 eV (7.1%), where the percentages are of those energies' mean size. By rev-vdW-DF2's static energies this ending would take up more Si even at the film's Si-poor limit, so a lone fragment here binds to a face that would probably be partly covered.", "method": "Plane-wave PAW DFT. rev-vdW-DF2 made the structures and vibrations, from starts that learned potentials proposed, and r²SCAN+rVV10, optB88-vdW and RPBE are single points on those structures. optB88-vdW is close kin to rev-vdW-DF2, so their agreement shows little, and RPBE has no dispersion, so it binds large fragments too weakly. A star marks what is adsorbed. Each fragment is alone in its cell on a clean face, where a film that grows is crowded and rough. Energies are electronic, with no zero-point energy unless they say so. The slab is Zr18Si36, with its lowest 30 atoms held, in a cell of 0.92 nm² by 25 Å, with a dipole correction. Its k-mesh is 2×2 shifted for structures and 3×3 for energies, which are extrapolated from a Gaussian smearing of 0.2 eV. Each energy had a search for lower electronic states. rev-vdW-DF2's also tested for a magnet, and the other methods have spin only where it found one. Free molecules and solids were relaxed in rev-vdW-DF2 too, in cells and meshes of their own, and each method has one cutoff for them and the slab. Atoms count as bonded within 1.22 times the sum of their covalent radii plus 0.1 Å, and hollows of different stacking aren't told apart. Wavenumbers are with the slab held still, so by the reduced mass the stretch of a bond to one of its atoms is too low, by up to about half where that atom is much the lighter.", "search": "The learned potential PET-MAD relaxed 112 starts, which were made by docking it at random sites. It then tried 64 changes to the lowest. Another learned potential relaxed 144 more starts. DFT relaxed 2 of the proposed structures.", "known_errors": ["Against 9 binding energies of H, O and small molecules on Ru, Rh and Ir, derived from measurements, the mean absolute error was 0.33 eV (29% of the mean size) in rev-vdW-DF2, 0.49 (43%) in r²SCAN+rVV10, 0.33 (29%) in optB88-vdW and 0.29 (25%) in RPBE. In rev-vdW-DF2, all of them were too strong. RPBE's error is mostly that of NH₃ and two alkanes, which it binds too weakly or not at all. In rev-vdW-DF2, 7 differences between them of over 0.2 eV (0.61 on average) were 25% off, and 100% had the right sign. So rev-vdW-DF2 missed our pass mark (0.2 eV and 25%, with differences under 50% off and 85% right in sign). Trends between faces are barely tested. No measured case had a halogen, a precursor or a large ligand, or was on Mo or a compound.", "A random 75 early fragments were searched again, about three times as hard and from another seed. In rev-vdW-DF2 that found a state over 0.1 eV lower (3% of a mean formation energy) in 6 of them, by at most 0.8 eV. The larger ones among them had had about 50 to 65 starts on PET-MAD, where later ones have 112."], "first_starts_that_became_something_else_on_PET-MAD": {"cyclo[CCH2CH]*": 1}, "formation_energy_eV": {"reaction": "3 CH4(g) → CH2CHC* + 4.5 H2(g)", "rev-vdW-DF2": 2.83, "r²SCAN+rVV10": 3.23, "optB88-vdW": 2.82, "RPBE": 3.9, "range": "1.08 eV, 34% of their mean size (0.41 eV without RPBE)", "signs": "agree"}, "in_rev-vdW-DF2": {"bonded": "C to 1 Si and 2 Zr; C to 1 Zr; C to 1 Si", "bonds_to_the_slab_Å": {"C1–Si(s)": [1.87], "C1–Zr(s)": [2.34, 2.43], "C2–Zr(s)": [2.57], "C4–Si(s)": [1.98]}, "own_bonds_Å": {"C1–C2": 1.38, "C2–H3": 1.1, "C2–C4": 1.5, "C4–H5": 1.1, "C4–H6": 1.1}, "bader_charge_e": -1.82, "bader_charges_e": {"C1": -1.22, "C2": -0.12, "H3": 0.03, "C4": -0.57, "H5": 0.04, "H6": 0.03}, "work_function_eV": {"clean": 4.95, "with_it": 4.57}, "d_band_centre_of_the_bonded_atoms_when_clean_eV": 1.3, "largest_move_of_a_slab_atom_Å": 0.21, "poses_and_their_eV_above_it_on_the_structures_mesh": [["C to 1 Si and 2 Zr; C to 1 Zr; C to 1 Si", 0.0], ["C to 1 Si and 2 Zr; C to 1 Si", 0.27]], "structure_Å": "C1 0.00 0.00 0.47; C2 -0.01 -1.17 1.21; H3 -0.88 -1.41 1.83; C4 1.09 -2.19 1.27; H5 2.06 -1.72 1.50; H6 0.88 -2.97 2.01; Zr(s) -0.90 -1.55 -1.17; Zr(s) 1.17 1.37 -1.01; Si(s) -1.50 1.06 0.10; Si(s) 1.45 -3.06 -0.48"}, "run_times": ["a search for a fragment's poses with the learned potential PET-MAD (60 atoms): 239 s on 16 vCPUs (AMD EPYC).", "relaxations with a learned potential, and not DFT (60 atoms): 22 s on one shared H100.", "rev-vdW-DF2 relaxation of a slab, 3 runs (54 to 60 atoms): 18 to 89 s each on 16 vCPUs (AMD EPYC, Intel Xeon).", "rev-vdW-DF2 single point on a slab, with a search for lower electronic states, 3 runs (54 to 60 atoms): 11 to 203 s each on 16 vCPUs (AMD EPYC, Intel Xeon).", "r²SCAN+rVV10 single point on a slab, with a search for lower electronic states, 2 runs (54 to 60 atoms): 105 to 119 s each on 16 vCPUs (Intel Xeon).", "optB88-vdW single point on a slab, with a search for lower electronic states, 2 runs (54 to 60 atoms): 50 to 79 s each on 16 vCPUs (Intel Xeon).", "RPBE single point on a slab, with a search for lower electronic states, 2 runs (54 to 60 atoms): 16 to 59 s each on 16 vCPUs (AMD EPYC, Intel Xeon).", "rev-vdW-DF2 force constants of an adsorbate by finite differences in the DFT code (60 atoms): 319 s on 16 vCPUs (AMD EPYC)."]}